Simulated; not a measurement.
{"formula": "NdHoCl3", "space_group": "C2/m", "property": "effective masses", "method": {"name": "r²SCAN+rVV10 without spin–orbit coupling or phonons, as the bare bands' conductivity masses, averaged over each edge's carriers at 300 K", "program": "Our DFT code and BoltzTraP2 26.3.1", "known_error": "We have no test with 4f electrons in the core, and in our tests against HSE06 with spin–orbit coupling, r²SCAN's mean masses were 8% off for the electrons of 12 semiconductors and 13% off for the holes of nine, which were mostly too light."}, "notes": ["A carrier's mass is the harmonic mean over directions.", "The distance to the next band is the least at one k-point, among the states within 0.1 eV of the edge.", "Real 4f levels, which are left out, can lie within the gap, and then take the place of a band edge.", "Coordinates of k are in the reciprocal axes of the conventional cell.", "The remaining notes are on the crystal's structure and ground state.", "Nd and Ho are calculated as trivalent, with their 4f electrons held in the core, so those moments and levels are left out. Their PAW files are pslibrary's, regenerated with an added f projector that was set by agreement with VASP.", "Nd is really divalent in salts such as its diiodide, but is held trivalent here. This crystal's salt-forming anions can't take three electrons from each Nd, so it may really hold Nd²⁺, with another gap, volume and energy, or lie above a mixture that does."], "caution": "Some of these results are doubtful; see the notes after them.", "structure": {"cell": {"a": 15.068, "b": 3.855, "c": 10.304, "beta": 117.31}, "sites": [["Nd", "4i", 0.1391, 0, 0.2937], ["Ho", "4i", 0.41, 0, 0.0507], ["Cl", "4i", 0.057, 0, 0.7457], ["Cl", "4i", 0.2286, 0, 0.111], ["Cl", "4i", 0.3483, 0, 0.4861]], "relaxed_in": "r²SCAN+rVV10", "starting_structure": "a calculated one from the Alexandria database"}, "values": {"electron_mass_mₑ": 1.8, "electron_masses_by_direction_mₑ": {"along b": 0.98, "at 4° from c": 1.6, "at 4° from the normal to the bc plane": 13}, "electron_density_of_states_mass_mₑ": 4.6, "effective_density_of_conduction_states_at_300_K_per_cm3": 2.5e+20, "conduction_bottom_at": "near k = (0.65, 0.41, 0.05)", "distance_to_the_next_conduction_band_eV": 0.03, "hole_mass_mₑ": 2.1, "hole_masses_by_direction_mₑ": {"along b": 1.2, "along a": 1.7, "normal to the ab plane": 50}, "hole_density_of_states_mass_mₑ": 5.1, "effective_density_of_valence_states_at_300_K_per_cm3": 2.9e+20, "valence_top_at": "near k = (0, 0.28, 0)", "distance_to_the_next_valence_band_eV": 0.14}, "ground_state": {"method": "r²SCAN+rVV10", "program": "our DFT code", "energy_above_hull_meV_per_atom": 4, "magnetic_order_without_4f_moments": "none"}, "notes_on_the_results": {"notes": ["The valence band comes within 0.02 eV of its top at a point near k = (0.04, 0.29, −0.26) too.", "HSE06 puts the valence top near k = (0, 0.22, 0), so the holes' masses may differ from these.", "The remaining notes are on the crystal's structure and ground state.", "The crystal's strongest bonds, judged by their lengths, formed layers before its relaxation, and now form a three-dimensional network."]}, "run_times": {"this_property": ["Our DFT code, r²SCAN+rVV10 single point with band energies, 5 runs (10 atoms, 96 k-points): from 10 s (bands at 64 k-points) to 21 s (bands at 320 k-points) on 16 vCPUs (Intel Xeon), summing to 80 s.", "Our DFT code, r²SCAN+rVV10 single point with band energies, 2 runs (10 atoms, 96 k-points): 19 s (bands at 14 k-points) and 23 s (bands at 2 k-points) on 4 vCPUs (Intel Xeon).", "BoltzTraP2, band interpolation and Boltzmann transport (10 atoms, 4 bands, 583 irreducible k-points): 23 s on 4 vCPUs (AMD EPYC).", "Together these used 26 vCPU-minutes."]}}